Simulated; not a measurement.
{"formula": "K3AlTe3", "space_group": "P2_1/c", "property": "band gap under pressure", "method": {"name": "r²SCAN+rVV10, from cells of slightly less and more volume with the shape and atoms relaxed, at 0 K", "program": "dft", "known_error": "In our tests of r²SCAN on nine mostly stiff crystals without moments, the gap's dE/d ln V was on average 1.0 eV from the measured one and its dE/dP 7 meV per GPa, though a soft crystal's error per GPa can be many times that."}, "notes": ["The slopes leave out spin–orbit coupling, which can change them.", "The remaining notes are on the crystal's structure and ground state.", "The gap in r²SCAN+rVV10 is typically 20 to 30% too narrow, by our tests."], "caution": "Some of these results are doubtful; see the notes after them.", "values": {"gap_slope_with_pressure_meV_per_GPa": 0.5, "gap_slope_with_log_volume_eV": -0.01, "least_direct_gap_slope_with_log_volume_eV": -0.04, "hydrostatic_bulk_modulus_GPa": 14.7}, "structure": {"cell": {"a": 8.586, "b": 13.561, "c": 11.178, "beta": 127.41}, "sites": [["K", "4e", 0.1342, 0.1161, 0.4762], ["K", "4e", 0.1623, 0.0937, 0.8965], ["K", "4e", 0.3761, 0.6855, 0.5849], ["Al", "4e", 0.4357, 0.0639, 0.3369], ["Te", "4e", 0.1416, 0.1857, 0.1838], ["Te", "4e", 0.3366, 0.6133, 0.87], ["Te", "4e", 0.3661, 0.5574, 0.2677]], "relaxed_in": "r²SCAN+rVV10", "starting_structure": "a calculated one from the Materials Project"}, "ground_state": {"method": "r²SCAN+rVV10", "program": "dft", "energy_above_hull_meV_per_atom": 0, "band_gap_eV": 2.57, "band_gap_with_spin_orbit_eV": 2.51, "magnetic_order": "none"}, "notes_on_the_results": {"notes": ["With 2% less and more volume (steps of 0.02 in ln V), and the shape and atoms relaxed, the pressure changes by +0.31 and −0.27 GPa, which is a bulk modulus of 14.7 GPa. Each 1% of volume changes a by 0.30%, b by 0.59% and c by 0.13%, and the angles too.", "The r²SCAN+rVV10 gap changes by 0 meV when squeezed and by −1 meV when stretched, so dE/d ln V is −0.01 eV and dE/dP is 0.5 meV per GPa.", "The least direct gap changes by 0 meV when squeezed and by −2 meV when stretched, so its dE/d ln V is −0.04 eV and its dE/dP is 3.0 meV per GPa. The two sides differ, so that slope is rough.", "Its elastic constants didn't settle whether the structure is mechanically stable, and these results are for it with its symmetry kept.", "A slope of under 1 eV in the volume is within the method's error, so even its sign is unsure."]}, "run_times": {"this_property": ["r²SCAN+rVV10 relaxation in a fixed cell, 9 runs (28 atoms, 48 k-points): from 51 s (3 steps) to 2.1 min (6 steps) on 16 vCPUs (Intel Xeon), summing to 13 min.", "r²SCAN+rVV10 single point with band energies, 3 runs (28 atoms, bands at 25 k-points): from 35 s (8 k-points) to 48 s (12 k-points) on 16 vCPUs (Intel Xeon), summing to 2.0 min.", "Together these used 4.0 vCPU-hours."]}}